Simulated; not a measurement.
{"formula": "Ca2CuO3", "space_group": "Immm", "property": "formation and cohesive energy", "units": {"formation energy": "eV per atom", "cohesive energy": "eV per atom"}, "notes": ["The measured volume is a single paper's, mostly at room temperature, and other papers' can differ from it by 1 or 2%.", "These energies are for 0 K, without zero-point motion, and without spin–orbit coupling unless their method names it.", "The starting structure is a measured one from the Crystallography Open Database, with 6 atoms in the primitive cell.", "The ground states with a U are in r²SCAN+U (U = 3 eV on Cu).", "Each ground state has the lowest of a few collinear magnetic orders, which needn't be the real crystal's.", "A method without structure_from relaxed the crystal itself. Its time sums all of its runs on this crystal, with any search of magnetic orders. A method with structure_from starts from that ground state, whose runs its time leaves out, and so does one with relaxed_again_from, which then relaxes the crystal by its own method. Runs on elements and free atoms, which many crystals share, are mostly left out too. Machines differ, so like runs' times can differ severalfold. K-points are counted before symmetry."], "calculated": {"the local density approximation": [{"method": "LDA", "program": "our DFT code", "notes": ["The ground state's runs didn't search the filling of the open d or f shell, so a state of lower energy, perhaps with a gap, may have been missed.", "Its PAW files were made for PBE, and in tests two programs' LDA formation energies typically differed by 0.01 eV per atom, and by 0.02 in oxides."], "values": {"formation energy": -2.523}, "volume_above_measured_percent": -6.7, "magnetic_order": "antiferromagnetic, undecided", "vCPU_hours": 0.26, "longest_run": "Our DFT code, LDA single point with band energies (12 atoms, 800 k-points, bands at 428 k-points, spin-polarised): 16 s on 16 vCPUs (AMD EPYC)"}], "GGAs": [{"method": "BLYP", "program": "our DFT code", "values": {"formation energy": -2.313}, "volume_above_measured_percent": 5.0, "magnetic_order": "antiferromagnetic", "vCPU_hours": 1.8, "longest_run": "Our DFT code, BLYP relaxation (24 atoms, 400 k-points, spin-polarised, 5 steps): 3.6 min on 16 vCPUs (Intel Xeon)"}, {"method": "PBE", "program": "our DFT code", "values": {"formation energy": -2.165}, "volume_above_measured_percent": 1.8, "magnetic_order": "antiferromagnetic", "vCPU_hours": 1.0, "longest_run": "Our DFT code, PBE relaxation (24 atoms, 400 k-points, spin-polarised, 4 steps): 52 s on 16 vCPUs (AMD EPYC)"}, {"method": "PBEsol", "program": "our DFT code", "values": {"formation energy": -2.257}, "volume_above_measured_percent": -2.8, "magnetic_order": "antiferromagnetic", "vCPU_hours": 0.36, "longest_run": "Our DFT code, PBEsol relaxation (12 atoms, 600 k-points, spin-polarised, 4 steps): 18 s on 16 vCPUs (AMD EPYC)"}, {"method": "revPBE", "program": "our DFT code", "values": {"formation energy": -2.015}, "volume_above_measured_percent": 4.7, "magnetic_order": "antiferromagnetic", "vCPU_hours": 1.0, "longest_run": "Our DFT code, revPBE relaxation (24 atoms, 400 k-points, spin-polarised, 5 steps): 69 s on 16 vCPUs (AMD EPYC)"}, {"method": "RPBE", "program": "our DFT code", "values": {"formation energy": -1.997}, "volume_above_measured_percent": 5.8, "magnetic_order": "antiferromagnetic", "vCPU_hours": 1.1, "longest_run": "Our DFT code, RPBE single point (24 atoms, 400 k-points, spin-polarised): 68 s on 16 vCPUs (Intel Xeon)"}], "GGAs with dispersion forces": [{"method": "BEEF-vdW", "program": "VASP 6.6.1", "values": {"formation energy": -2.219}, "volume_above_measured_percent": 3.6, "magnetic_order": "antiferromagnetic"}, {"method": "optB86b-vdW", "program": "VASP 6.6.1", "values": {"formation energy": -2.385}, "volume_above_measured_percent": -1.3, "magnetic_order": "antiferromagnetic"}, {"method": "optB88-vdW", "program": "VASP 6.6.1", "values": {"formation energy": -2.473}, "volume_above_measured_percent": -0.3, "magnetic_order": "antiferromagnetic"}, {"method": "PBE+D3", "program": "our DFT code", "values": {"formation energy": -2.261}, "volume_above_measured_percent": -1.5, "magnetic_order": "antiferromagnetic", "vCPU_hours": 0.4, "longest_run": "Our DFT code, PBE+D3 single point with band energies (12 atoms, 600 k-points, bands at 274 k-points, spin-polarised): 16 s on 16 vCPUs (AMD EPYC)"}, {"method": "rev-vdW-DF2", "program": "VASP 6.6.1", "values": {"formation energy": -2.371}, "volume_above_measured_percent": -0.9, "magnetic_order": "antiferromagnetic"}, {"method": "revPBE+D3", "program": "our DFT code", "values": {"formation energy": -2.195}, "volume_above_measured_percent": -1.8, "magnetic_order": "antiferromagnetic", "vCPU_hours": 4.3, "longest_run": "Our DFT code, revPBE+D3 relaxation (24 atoms, 150 k-points, spin-polarised, 5 steps): 4.4 min on 32 vCPUs (AMD EPYC)"}, {"method": "rVV10", "program": "VASP 6.6.1", "values": {"formation energy": -2.397}, "volume_above_measured_percent": 1.8, "magnetic_order": "antiferromagnetic"}, {"method": "vdW-DF-cx", "program": "VASP 6.6.1", "values": {"formation energy": -2.331}, "volume_above_measured_percent": -2.2, "magnetic_order": "antiferromagnetic"}, {"method": "vdW-DF2", "program": "VASP 6.6.1", "values": {"formation energy": -2.52}, "volume_above_measured_percent": 6.3, "magnetic_order": "antiferromagnetic"}, {"method": "vdW-DF3-opt2", "program": "VASP 6.6.1", "values": {"formation energy": -2.405}, "volume_above_measured_percent": -1.6, "magnetic_order": "antiferromagnetic"}], "meta-GGAs": [{"method": "LAK", "program": "VASP 6.6.1", "values": {"formation energy": -2.448}, "volume_above_measured_percent": 1.4, "magnetic_order": "antiferromagnetic"}, {"method": "MS2", "program": "VASP 6.6.1", "values": {"formation energy": -2.264}, "volume_above_measured_percent": -1.1, "magnetic_order": "antiferromagnetic"}, {"method": "revTPSS", "program": "VASP 6.6.1", "notes": ["In our tests this functional took one or more elements, which it isn't run on, to energies that seem too low by over 0.1 eV per atom. A compound could do the same."], "values": {"formation energy": -2.21}, "volume_above_measured_percent": -0.8, "magnetic_order": "antiferromagnetic"}, {"method": "r²SCAN", "program": "our DFT code", "values": {"formation energy": -2.419, "cohesive energy": 5.18}, "volume_above_measured_percent": -1.3, "magnetic_order": "antiferromagnetic", "vCPU_hours": 0.48, "longest_run": "Our DFT code, r²SCAN single point with band energies (12 atoms, 288 k-points, bands at 151 k-points, spin-polarised): 70 s on 4 vCPUs (Intel Xeon Platinum 8259CL)"}, {"method": "r²SCAN", "program": "VASP 6.6.1", "values": {"formation energy": -2.427, "cohesive energy": 5.18}, "volume_above_measured_percent": -1.4, "magnetic_order": "antiferromagnetic"}, {"method": "r²SCAN+D3", "program": "our DFT code", "values": {"formation energy": -2.469}, "volume_above_measured_percent": -2.7, "magnetic_order": "antiferromagnetic", "vCPU_hours": 0.45, "longest_run": "Our DFT code, r²SCAN+D3 single point (24 atoms, 84 k-points, spin-polarised, light settings): 16 s on 16 vCPUs (Intel Xeon)"}, {"method": "r²SCAN+D4", "program": "our DFT code", "values": {"formation energy": -2.444}, "volume_above_measured_percent": -2.1, "magnetic_order": "antiferromagnetic", "vCPU_hours": 0.43, "longest_run": "Our DFT code, r²SCAN+D4 single point with band energies (12 atoms, 288 k-points, bands at 151 k-points, spin-polarised): 19 s on 16 vCPUs (AMD EPYC)"}, {"method": "r²SCAN+rVV10", "program": "our DFT code", "values": {"formation energy": -2.473, "cohesive energy": 5.32}, "volume_above_measured_percent": -2.3, "magnetic_order": "antiferromagnetic", "vCPU_hours": 0.45, "longest_run": "Our DFT code, r²SCAN+rVV10 single point with band energies (12 atoms, 288 k-points, bands at 151 k-points, spin-polarised): 12 s on 16 vCPUs (AMD EPYC)"}, {"method": "SCAN", "program": "VASP 6.6.1", "values": {"formation energy": -2.451}, "volume_above_measured_percent": -2.0, "magnetic_order": "antiferromagnetic"}], "functionals with a Hubbard U": [{"method": "r²SCAN+U", "program": "our DFT code", "is_fitted_to_such_measurements": true, "notes": ["The reference energies of O₂, F₂, Cl₂ and each metal with a U, and most values of U, were fitted to measured formation enthalpies, which may have included this crystal's."], "values": {"formation energy": -2.476}, "volume_above_measured_percent": -1.1, "magnetic_order": "antiferromagnetic", "vCPU_hours": 0.46, "longest_run": "Our DFT code, r²SCAN+U single point (24 atoms, 96 k-points, spin-polarised, light settings): 89 s on 4 vCPUs (AMD EPYC 7R13)"}], "hybrid functionals": [{"method": "B3LYP", "program": "our DFT code", "values": {"formation energy": -2.406}, "volume_above_measured_percent": 2.1, "magnetic_order": "antiferromagnetic", "vCPU_hours": 2.3, "longest_run": "Our DFT code, B3LYP single point (12 atoms, 36 k-points, spin-polarised): 2.1 min on 16 vCPUs (Intel Xeon)"}, {"method": "HSE06", "program": "our DFT code", "values": {"formation energy": -2.231}, "volume_above_measured_percent": -0.6, "magnetic_order": "antiferromagnetic", "vCPU_hours": 2.4, "longest_run": "Our DFT code, HSE06 single point, with its SCF unconverged (12 atoms, 36 k-points, spin-polarised): 1.9 min on 16 vCPUs (Intel Xeon)"}, {"method": "HSE06+D3", "program": "our DFT code", "values": {"formation energy": -2.353}, "volume_above_measured_percent": -4.4, "magnetic_order": "antiferromagnetic", "vCPU_hours": 2.3, "longest_run": "Our DFT code, r²SCAN+rVV10 single point with band energies (12 atoms, 288 k-points, bands at 151 k-points, spin-polarised): 80 s on 16 vCPUs (Intel Xeon)"}, {"method": "HSEsol", "program": "our DFT code", "values": {"formation energy": -2.32}, "volume_above_measured_percent": -3.7, "magnetic_order": "antiferromagnetic", "vCPU_hours": 3.8, "longest_run": "Our DFT code, HSEsol single point with band energies (12 atoms, 60 k-points, bands at 4 k-points, spin-polarised): 3.5 min on 16 vCPUs (Intel Xeon)"}, {"method": "PBE0", "program": "our DFT code", "values": {"formation energy": -2.252}, "volume_above_measured_percent": -0.6, "magnetic_order": "antiferromagnetic", "vCPU_hours": 1.9, "longest_run": "Our DFT code, r²SCAN single point (12 atoms, 288 k-points, spin-polarised): 59 s on 4 vCPUs (AMD EPYC 7R43)"}, {"method": "r²SCAN0", "program": "our DFT code", "values": {"formation energy": -2.45}, "volume_above_measured_percent": -2.2, "magnetic_order": "antiferromagnetic", "vCPU_hours": 1.9, "longest_run": "Our DFT code, r²SCAN0 relaxation (12 atoms, 36 k-points, spin-polarised, 5 steps): 81 s on 16 vCPUs (Intel Xeon)"}, {"method": "r²SCANh", "program": "our DFT code", "values": {"formation energy": -2.426}, "volume_above_measured_percent": -1.6, "magnetic_order": "antiferromagnetic", "vCPU_hours": 2.1, "longest_run": "Our DFT code, r²SCANh single point (12 atoms, 36 k-points, spin-polarised): 1.8 min on 16 vCPUs (AMD EPYC)"}]}, "without_a_value": [{"methods": ["AM05 in VASP"], "why": "It ran, and gave no value of this that we count. Its report says: Elemental O couldn't be calculated in AM05, so there is no formation energy."}, {"methods": ["OFR2 in VASP"], "why": "Our set-up doesn't run it."}]}